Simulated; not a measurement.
{"formula": "Mg4TeSe2S", "space_group": "P-4m2", "property": "point defect", "of": {"defect": "S on Se's site"}, "method": {"name": "HSE06 supercell at one k-point, with the atoms held where r²SCAN+rVV10 left them after a search in PBEsol, and corrected for its size", "program": "VASP 6.6.1, with our DFT code for the band gap and the permittivities, and pydefect 0.10.1 for the correction", "known_error": "This sort of defect wasn't checked systematically, but donors' levels deeper than 0.1 eV were 0.3 eV from measured ones on average, and anion vacancies' 0.5 eV; it binds localised holes less deeply than our study in r²SCAN, by up to 2 eV in the widest gaps."}, "notes": ["Charges from +2 to −2 were calculated, in a supercell of 48 atoms whose images lie 9.5 Å apart. There, at one mean-value k-point, away from Γ, VASP relaxed 18 defect structures with PBEsol, and then, with r²SCAN+rVV10, the best at each charge that the defect held. A relaxation stops, often at its first step in the second functional, once it is predicted to gain under 4 meV more in the first or 8 meV in the second, and that gain is counted. One that runs out of steps may have up to 50 meV left. The size correction (after Kumagai and Oba) uses a static permittivity of 6.8 to 6.9 by axis.", "An electron that might trap itself beside it wasn't sought. Only the nearest neighbours are listed, so longer bonds may be left out.", "The remaining notes are on the crystal's structure and ground state.", "The gap in r²SCAN+rVV10 is typically 20 to 30% too narrow, by our tests."], "caution": "Some of these results are doubtful; see the notes after them.", "structure": {"cell": {"a": 4.259, "c": 11.794}, "sites": [["Mg", "2g", 0, 0.5, 0.1467], ["Mg", "2g", 0, 0.5, 0.6077], ["Te", "1a", 0, 0, 0], ["Se", "2f", 0.5, 0.5, 0.2702], ["S", "1d", 0, 0, 0.5]], "relaxed_in": "r²SCAN+rVV10", "starting_structure": "a calculated one, made by putting other elements into a structure from the Materials Project or the Crystallography Open Database and relaxing it with the learned potential PET-OMat"}, "values": {"host_band_gap_eV": 2.86, "stable_charges": [0], "transition_levels": []}, "ground_state": {"method": "r²SCAN+rVV10", "program": "our DFT code", "energy_above_hull_meV_per_atom": 48, "magnetic_order": "none"}, "notes_on_the_results": {"notes": ["VASP then ran HSE06 on two of the defect's structures and on the perfect cell, with the atoms held. Those are the states that were stable in r²SCAN or might become so, and the hybrid hasn't tested any other charge. The valence-band top is the perfect cell's highest level, moved by r²SCAN's step from its k-point to the true top, and the gap of 2.9 eV is HSE06's by our DFT code. These values leave out spin–orbit coupling, which narrows the ground state's gap by 0.05 eV.", "The defect is neutral at every Fermi level, with no level found in the gap. No positive state was found to be stable in the gap (though the crossing (+1/0) lies only 0.31 eV inside the valence band). No negative state was found to be stable in the gap.", "Counting from the valence-band top, the study from r²SCAN+rVV10's energies, in the same gap, has (+1/0) at 0.05 eV. That study's energy at a charge of +1 isn't plain r²SCAN's, whose self-interaction tends to spread a carrier. The trapped hole's energy is taken from its orbital, as calculated in the same structure without that carrier.", "At a charge of 0, it has 4 Mg at 2.48 Å, where Se had 4 Mg at 2.58 Å.", "At a charge of +1, HSE06 leaves a force of 1.1 eV/Å, net of any in the perfect cell, on an atom of a localised state that misses being stable by 0.31 eV, so that state might gain up to some tenths of an eV by relaxing.", "HSE06 often makes so wide a gap too narrow, by a few tenths of an eV or, in the widest, by over 2 eV, so levels may lie further from one edge or both than is given, and one just inside the true gap may be missed."]}, "run_times": {"this_property": ["Our DFT code, r²SCAN single point, 2 runs (8 atoms): 8 s (50 k-points) and 14 s (196 k-points) on 4 vCPUs (AMD EPYC).", "Our DFT code, r²SCAN single point with band energies, 2 runs (8 atoms, 50 k-points): 8 s (bands at 11 k-points) and 14 s (bands at 41 k-points) on 4 vCPUs (AMD EPYC).", "Our DFT code, HSE06 single point with band energies (8 atoms, 50 k-points, bands at 3 k-points): 52 s on 16 vCPUs (AMD EPYC).", "Our DFT code, r²SCAN single point with band energies (8 atoms, 147 k-points, bands at 4 k-points): 11 s on 4 vCPUs (AMD EPYC).", "Our DFT code, r²SCAN DFPT Γ-point phonons, permittivity and Born charges with their ground state (8 atoms, 100 k-points, further k-points of its own for the field's response): 35 s on 16 vCPUs (AMD EPYC).", "pydefect, finite-size charge corrections, 20 runs: 1 to 3 s each on 4 vCPUs, summing to 45 s.", "Its runs, timed or not, include those on the perfect crystal, and the semilocal search for the defect's structures."]}}